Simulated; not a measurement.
{"material": "amorphous Sn₀.₆Sc₀.₄O₁.₈ on SiGe₃", "family": "amorphous insulators on silicon, germanium and other cubic channels", "design": {"channel": "SiGe3", "host": "Sn", "guest": "Sc", "share": 0.4, "nitrogen": 0}, "what": "one periodic stack of amorphous Sn₀.₆Sc₀.₄O₁.₈ and SiGe₃(001), with two interfaces", "formula": "Sc18Sn27Ge64O97Si24", "method": "A stack is periodic, with two abrupt interfaces on SiGe₃(001), and has no native oxide, interlayer, hydrogen or fixed charge. The insulator has just enough extra anions to take the electrons of the faces' cut bonds. The channel is an unstrained, ordered cell of eight atoms, and not a random alloy. The insulator was melted and quenched between the faces by the learned potential PET-MAD, with every mass set to 25 u, under restraints that keep the channel whole, its back bonds free of anions, the anions apart and the film unpolarised. Then r²SCAN relaxed it for up to about eight steps at one k-point, with the channel's inner planes held, and lined up the two sides by the potentials at their atoms. The insulator's edges are medians over 6 cells of the glass alone, which PET-MAD quenched and r²SCAN relaxed. They are from PBE0 with 1/ε∞ of exact exchange, in one snapshot of PET-MAD's zero-point and 300 K vibrations. The channel's edges are HSE06's at r²SCAN's lattice, with the valence edge raised as spin–orbit coupling raises r²SCAN's. The code is our DFT code, but for the channel's lattice and spin–orbit shift and the glass's ε∞, which are VASP's.", "check_against_measurements": {"summary": "This method failed its check, against internal photoemission from one group on 12 channels and photoemission from seven groups on silicon. Between channels, a change in the insulator's conduction edge over the channel's valence edge was 0.68 eV off (root mean square), where 0.5 was allowed and predicting no change gives 0.70. A change of insulator was 0.69 eV off for electrons, against 0.64, and 0.87 for holes, against 0.92. Without silica, both were about twice as far off as predicting no change. Against internal photoemission, the conduction edges of insulators other than silica lay 0.5 eV too low on silicon, on average, and 0.5 eV too high on germanium. Barriers for holes were 0.7 eV too high on average, and Al₂O₃'s and HfO₂'s on silicon 0.9 to 2.3 eV too high. Nine of the alloy channels weren't compared, SiGe among them. The channel's gap, which the barrier for electrons subtracts, is unchecked, as are the density, the permittivity and the bonds.", "properties": {}}, "caveats": ["The potential feels no long-range field, and it sets where the ions near the interface end up, and so the interface's dipole. Melting eight pairs again in r²SCAN moved their mean barriers by up to 0.7 eV, and the standard errors leave that out.", "A stack has a gap if r²SCAN gives it over 0.3 eV at its one k-point. The others are averaged in, and the mean is unsound if they are the majority.", "By our own rule, a cell is partly crystallised if its cations' strongest Bragg peak is over half a perfect crystal's. Glassy ones have 0.15 to 0.4 of it, and some lie between.", "The hybrid's gaps of these glasses can miss those of real films by about 2 eV either way. Silica's is 9.9 eV against a measured 8.9 (Afanas'ev and Stesmans, 2000)."], "this_stack": {"electron_barrier_ev": null, "hole_barrier_ev": null, "r2scan_gap_at_one_k_point_ev": 0.033}, "mean_of_all_stacks": {"electron_barrier_ev": null, "hole_barrier_ev": null, "percent_with_a_gap": 10.0}, "partly_crystallised": false, "strongest_bragg_peak_of_the_cations": 0.204, "mean_atom_of_the_channel_faces": {"bonds_to_insulator_anions": 2.062, "bonds_to_insulator_cations": 0.062, "bonds_along_the_face": 0.0, "share_with_under_four_bonds": 0.0}, "largest_force_left_ev_angstrom": 0.245, "quench_ps": 14.1, "structure_from_learned_potential": {"lattice_angstrom": [[11.229, 0.0, 0.0], [0.0, 11.229, 0.0], [0.0, 0.0, 32.777]], "sites_fractional": [["Ge", 0.0172, 0.042, 0.4301], ["Ge", 0.2327, 0.2511, 0.4215], ["Ge", 0.9917, 0.4663, 0.4271], ["Ge", 0.271, 0.7709, 0.4221], ["Ge", 0.4906, 0.9684, 0.4264], ["Ge", 0.7566, 0.2763, 0.4293], ["Ge", 0.5151, 0.5421, 0.4298], ["Ge", 0.7392, 0.7439, 0.4275], ["Ge", 0.3784, 0.123, 0.3878], ["Ge", 0.3771, 0.6296, 0.3801], ["Ge", 0.8645, 0.1299, 0.386], ["Ge", 0.8798, 0.6226, 0.3885], ["Si", 0.1207, 0.3741, 0.3774], ["Si", 0.1248, 0.89, 0.3873], ["Si", 0.6217, 0.3905, 0.3877], ["Si", 0.629, 0.8732, 0.3815], ["Si", 0.2512, 0.003, 0.3438], ["Si", 0.2499, 0.5009, 0.3415], ["Si", 0.7501, 0.0005, 0.3429], ["Si", 0.7511, 0.5026, 0.3443], ["Ge", 0.9936, 0.2464, 0.3407], ["Ge", 0.0035, 0.7544, 0.3458], ["Ge", 0.5032, 0.2548, 0.3456], ["Ge", 0.5046, 0.7526, 0.3399], ["Ge", 0.1264, 0.1236, 0.2998], ["Ge", 0.3736, 0.3764, 0.2998], ["Ge", 0.1264, 0.6236, 0.2998], ["Ge", 0.3736, 0.8764, 0.2998], ["Ge", 0.6264, 0.1236, 0.2998], ["Ge", 0.8736, 0.3764, 0.2998], ["Ge", 0.6264, 0.6236, 0.2998], ["Ge", 0.8736, 0.8764, 0.2998], ["Ge", 0.0014, 0.9986, 0.256], ["Ge", 0.2486, 0.2514, 0.256], ["Ge", 0.0014, 0.4986, 0.256], ["Ge", 0.2486, 0.7514, 0.256], ["Ge", 0.5014, 0.9986, 0.256], ["Ge", 0.7486, 0.2514, 0.256], ["Ge", 0.5014, 0.4986, 0.256], ["Ge", 0.7486, 0.7514, 0.256], ["Ge", 0.3736, 0.1236, 0.2132], ["Ge", 0.3736, 0.6236, 0.2132], ["Ge", 0.8736, 0.1236, 0.2132], ["Ge", 0.8736, 0.6236, 0.2132], ["Si", 0.1264, 0.3764, 0.2132], ["Si", 0.1264, 0.8764, 0.2132], ["Si", 0.6264, 0.3764, 0.2132], ["Si", 0.6264, 0.8764, 0.2132], ["Si", 0.2486, 0.9986, 0.1713], ["Si", 0.2486, 0.4986, 0.1713], ["Si", 0.7486, 0.9986, 0.1713], ["Si", 0.7486, 0.4986, 0.1713], ["Ge", 0.0014, 0.2514, 0.1713], ["Ge", 0.0014, 0.7514, 0.1713], ["Ge", 0.5014, 0.2514, 0.1713], ["Ge", 0.5014, 0.7514, 0.1713], ["Ge", 0.1264, 0.1236, 0.1285], ["Ge", 0.3736, 0.3764, 0.1285], ["Ge", 0.1264, 0.6236, 0.1285], ["Ge", 0.3736, 0.8764, 0.1285], ["Ge", 0.6264, 0.1236, 0.1285], ["Ge", 0.8736, 0.3764, 0.1285], ["Ge", 0.6264, 0.6236, 0.1285], ["Ge", 0.8736, 0.8764, 0.1285], ["Ge", 0.0029, 0.0003, 0.0835], ["Ge", 0.2498, 0.2473, 0.0823], ["Ge", 0.0071, 0.497, 0.0819], ["Ge", 0.2499, 0.7457, 0.0828], ["Ge", 0.5001, 0.002, 0.0837], ["Ge", 0.7522, 0.2459, 0.0828], ["Ge", 0.5079, 0.4926, 0.0844], ["Ge", 0.7497, 0.7493, 0.084], ["Ge", 0.3612, 0.1077, 0.0376], ["Ge", 0.3755, 0.6038, 0.0407], ["Ge", 0.8746, 0.1188, 0.0374], ["Ge", 0.8712, 0.6187, 0.0408], ["Si", 0.1344, 0.3722, 0.0365], ["Si", 0.1317, 0.8819, 0.0416], ["Si", 0.6335, 0.3732, 0.04], ["Si", 0.6351, 0.8858, 0.0424], ["Si", 0.2681, 0.9614, 0.9847], ["Si", 0.2852, 0.4605, 0.9928], ["Si", 0.7748, 0.9753, 0.9931], ["Si", 0.7745, 0.4764, 0.9963], ["Ge", 0.983, 0.2661, 0.9939], ["Ge", 0.9822, 0.7691, 0.0026], ["Ge", 0.4942, 0.2491, 0.9997], ["Ge", 0.4942, 0.7603, 0.0075], ["O", 0.7899, 0.8504, 0.5718], ["Sn", 0.6006, 0.1191, 0.5065], ["Sn", 0.1695, 0.6181, 0.7029], ["Sn", 0.5157, 0.2173, 0.8109], ["O", 0.519, 0.2727, 0.6329], ["O", 0.6759, 0.2966, 0.7967], ["O", 0.9368, 0.1, 0.8437], ["O", 0.9214, 0.3555, 0.8328], ["Sc", 0.2973, 0.1065, 0.7489], ["Sc", 0.5873, 0.0113, 0.7103], ["O", 0.8143, 0.8017, 0.4703], ["O", 0.127, 0.15, 0.4451], ["O", 0.2822, 0.6061, 0.7593], ["O", 0.1799, 0.1233, 0.704], ["O", 0.7397, 0.559, 0.8277], ["Sc", 0.7011, 0.3054, 0.6478], ["O", 0.6219, 0.0101, 0.6434], ["O", 0.7758, 0.7555, 0.7498], ["O", 0.9586, 0.8527, 0.7963], ["O", 0.9852, 0.2155, 0.6684], ["O", 0.881, 0.3647, 0.4439], ["O", 0.5982, 0.4484, 0.8725], ["O", 0.6926, 0.2392, 0.4757], ["O", 0.1181, 0.2362, 0.8543], ["O", 0.285, 0.9208, 0.7355], ["O", 0.7259, 0.2114, 0.7021], ["Sn", 0.2623, 0.3201, 0.8382], ["O", 0.212, 0.2977, 0.6526], ["O", 0.1514, 0.0489, 0.7842], ["Sc", 0.4272, 0.8814, 0.9297], ["O", 0.4558, 0.3428, 0.7115], ["O", 0.3626, 0.5953, 0.8409], ["Sc", 0.1638, 0.1171, 0.6414], ["O", 0.6698, 0.4441, 0.6948], ["Sn", 0.1235, 0.7863, 0.9175], ["O", 0.7422, 0.0508, 0.5371], ["Sc", 0.6102, 0.6252, 0.9211], ["O", 0.5517, 0.7635, 0.9552], ["O", 0.1935, 0.9341, 0.6405], ["O", 0.0268, 0.6985, 0.9571], ["O", 0.4636, 0.5386, 0.9283], ["O", 0.7666, 0.9819, 0.7117], ["O", 0.215, 0.4986, 0.5365], ["O", 0.4355, 0.1749, 0.4913], ["O", 0.5328, 0.2148, 0.8705], ["O", 0.7827, 0.7897, 0.8438], ["Sn", 0.336, 0.1441, 0.5395], ["Sn", 0.896, 0.9303, 0.8483], ["O", 0.7882, 0.1685, 0.6152], ["O", 0.5095, 0.0979, 0.5614], ["O", 0.2283, 0.5277, 0.9543], ["Sn", 0.3456, 0.8902, 0.6767], ["O", 0.9899, 0.9723, 0.7215], ["O", 0.7179, 0.5355, 0.9564], ["O", 0.305, 0.7227, 0.6863], ["O", 0.1768, 0.4457, 0.8069], ["Sc", 0.6204, 0.3163, 0.7356], ["O", 0.2408, 0.9884, 0.5383], ["Sc", 0.4099, 0.7767, 0.7591], ["O", 0.817, 0.6671, 0.6773], ["O", 0.5132, 0.8607, 0.798], ["O", 0.5666, 0.7061, 0.8677], ["O", 0.0259, 0.8852, 0.8829], ["Sn", 0.7491, 0.3824, 0.8462], ["Sn", 0.3454, 0.4371, 0.7507], ["O", 0.4372, 0.5405, 0.476], ["Sn", 0.6113, 0.867, 0.8471], ["Sn", 0.6487, 0.1139, 0.9044], ["Sc", 0.9433, 0.2648, 0.6016], ["Sc", 0.9815, 0.4429, 0.7783], ["Sc", 0.543, 0.5688, 0.8251], ["O", 0.0167, 0.6087, 0.8006], ["O", 0.3866, 0.3601, 0.9772], ["O", 0.6312, 0.6407, 0.4446], ["Sc", 0.9703, 0.8052, 0.5939], ["O", 0.2931, 0.362, 0.4527], ["O", 0.3428, 0.1774, 0.8133], ["O", 0.8903, 0.9004, 0.6428], ["O", 0.1851, 0.2271, 0.5268], ["O", 0.8685, 0.8702, 0.9828], ["O", 0.0124, 0.2232, 0.9436], ["Sc", 0.0554, 0.0949, 0.5354], ["O", 0.2887, 0.4823, 0.6942], ["O", 0.2066, 0.6803, 0.4597], ["O", 0.3045, 0.7635, 0.9105], ["O", 0.5609, 0.2261, 0.9489], ["O", 0.1443, 0.6319, 0.8778], ["O", 0.5327, 0.9686, 0.8909], ["Sc", 0.487, 0.3602, 0.9137], ["Sn", 0.7646, 0.9944, 0.607], ["Sn", 0.8545, 0.681, 0.8001], ["O", 0.1531, 0.9202, 0.9578], ["O", 0.3612, 0.8443, 0.9913], ["O", 0.8273, 0.3992, 0.6243], ["Sn", 0.1858, 0.5481, 0.596], ["O", 0.9229, 0.6457, 0.5881], ["O", 0.7264, 0.0084, 0.8555], ["Sn", 0.8796, 0.8319, 0.7023], ["O", 0.1686, 0.7308, 0.5814], ["O", 0.0913, 0.5921, 0.648], ["O", 0.4535, 0.3941, 0.7983], ["O", 0.5235, 0.1379, 0.7558], ["Sn", 0.3076, 0.5791, 0.9019], ["O", 0.4147, 0.9015, 0.6153], ["O", 0.3121, 0.141, 0.6018], ["O", 0.9975, 0.9152, 0.5459], ["O", 0.3807, 0.8662, 0.4444], ["O", 0.2268, 0.793, 0.7974], ["O", 0.239, 0.2903, 0.7527], ["O", 0.4169, 0.0637, 0.681], ["O", 0.7733, 0.2485, 0.8897], ["Sn", 0.2593, 0.8809, 0.5858], ["O", 0.0657, 0.4643, 0.7222], ["Sn", 0.8874, 0.1218, 0.7105], ["O", 0.7262, 0.029, 0.9506], ["Sn", 0.3754, 0.3727, 0.6543], ["O", 0.3477, 0.4893, 0.6101], ["Sc", 0.0432, 0.168, 0.8041], ["O", 0.9544, 0.0259, 0.4795], ["O", 0.0743, 0.4721, 0.4733], ["O", 0.9542, 0.2469, 0.5401], ["Sn", 0.8419, 0.9157, 0.5145], ["Sn", 0.1162, 0.2956, 0.7061], ["O", 0.049, 0.1138, 0.5961], ["O", 0.5552, 0.6109, 0.7604], ["O", 0.0514, 0.7512, 0.7213], ["O", 0.3525, 0.0288, 0.9509], ["Sc", 0.075, 0.3702, 0.5287], ["Sc", 0.9611, 0.2332, 0.8875], ["O", 0.0545, 0.4212, 0.5886], ["Sn", 0.2605, 0.5208, 0.4792], ["Sn", 0.7071, 0.599, 0.7237], ["Sc", 0.9119, 0.5524, 0.6352], ["O", 0.8732, 0.3794, 0.9829], ["O", 0.9739, 0.2426, 0.7505], ["O", 0.8358, 0.5231, 0.7577], ["O", 0.3264, 0.389, 0.8878], ["Sn", 0.1118, 0.886, 0.762], ["O", 0.5943, 0.986, 0.4664], ["Sn", 0.4746, 0.0913, 0.6223], ["Sn", 0.1934, 0.6287, 0.8174], ["O", 0.5018, 0.8567, 0.7111]]}, "structure_after_r2scan": {"lattice_angstrom": [[11.229, 0.0, 0.0], [0.0, 11.229, 0.0], [0.0, 0.0, 32.777]], "sites_fractional": [["Ge", 0.0181, 0.0417, 0.4312], ["Ge", 0.2307, 0.249, 0.4245], ["Ge", 0.991, 0.4665, 0.4286], ["Ge", 0.2727, 0.7733, 0.4247], ["Ge", 0.4918, 0.9676, 0.4279], ["Ge", 0.7591, 0.2786, 0.4309], ["Ge", 0.516, 0.5429, 0.4309], ["Ge", 0.738, 0.7419, 0.4289], ["Ge", 0.3793, 0.1246, 0.3899], ["Ge", 0.3759, 0.6306, 0.3816], ["Ge", 0.8646, 0.1301, 0.3874], ["Ge", 0.8806, 0.6233, 0.3897], ["Si", 0.1218, 0.3733, 0.3795], ["Si", 0.1263, 0.8898, 0.3889], ["Si", 0.6234, 0.391, 0.389], ["Si", 0.6295, 0.8726, 0.3829], ["Si", 0.2523, 0.0039, 0.3447], ["Si", 0.2497, 0.5004, 0.342], ["Si", 0.7501, 0.0001, 0.3432], ["Si", 0.7517, 0.5029, 0.3449], ["Ge", 0.9943, 0.2471, 0.3414], ["Ge", 0.0046, 0.7551, 0.3461], ["Ge", 0.5039, 0.2553, 0.3461], ["Ge", 0.5049, 0.7525, 0.3405], ["Ge", 0.1264, 0.1236, 0.2998], ["Ge", 0.3736, 0.3764, 0.2998], ["Ge", 0.1264, 0.6236, 0.2998], ["Ge", 0.3736, 0.8764, 0.2998], ["Ge", 0.6264, 0.1236, 0.2998], ["Ge", 0.8736, 0.3764, 0.2998], ["Ge", 0.6264, 0.6236, 0.2998], ["Ge", 0.8736, 0.8764, 0.2998], ["Ge", 0.0014, 0.9986, 0.256], ["Ge", 0.2486, 0.2514, 0.256], ["Ge", 0.0014, 0.4986, 0.256], ["Ge", 0.2486, 0.7514, 0.256], ["Ge", 0.5014, 0.9986, 0.256], ["Ge", 0.7486, 0.2514, 0.256], ["Ge", 0.5014, 0.4986, 0.256], ["Ge", 0.7486, 0.7514, 0.256], ["Ge", 0.3736, 0.1236, 0.2132], ["Ge", 0.3736, 0.6236, 0.2132], ["Ge", 0.8736, 0.1236, 0.2132], ["Ge", 0.8736, 0.6236, 0.2132], ["Si", 0.1264, 0.3764, 0.2132], ["Si", 0.1264, 0.8764, 0.2132], ["Si", 0.6264, 0.3764, 0.2132], ["Si", 0.6264, 0.8764, 0.2132], ["Si", 0.2486, 0.9986, 0.1713], ["Si", 0.2486, 0.4986, 0.1713], ["Si", 0.7486, 0.9986, 0.1713], ["Si", 0.7486, 0.4986, 0.1713], ["Ge", 0.0014, 0.2514, 0.1713], ["Ge", 0.0014, 0.7514, 0.1713], ["Ge", 0.5014, 0.2514, 0.1713], ["Ge", 0.5014, 0.7514, 0.1713], ["Ge", 0.1264, 0.1236, 0.1285], ["Ge", 0.3736, 0.3764, 0.1285], ["Ge", 0.1264, 0.6236, 0.1285], ["Ge", 0.3736, 0.8764, 0.1285], ["Ge", 0.6264, 0.1236, 0.1285], ["Ge", 0.8736, 0.3764, 0.1285], ["Ge", 0.6264, 0.6236, 0.1285], ["Ge", 0.8736, 0.8764, 0.1285], ["Ge", 0.0007, 0.0013, 0.084], ["Ge", 0.2491, 0.2481, 0.0829], ["Ge", 0.0047, 0.4986, 0.083], ["Ge", 0.2482, 0.7466, 0.0835], ["Ge", 0.4976, 0.0047, 0.0843], ["Ge", 0.7506, 0.246, 0.0835], ["Ge", 0.5044, 0.4942, 0.0852], ["Ge", 0.7475, 0.752, 0.0851], ["Ge", 0.3584, 0.109, 0.0373], ["Ge", 0.371, 0.6049, 0.0411], ["Ge", 0.8725, 0.1202, 0.0375], ["Ge", 0.8671, 0.6203, 0.0425], ["Si", 0.1302, 0.3731, 0.0381], ["Si", 0.1269, 0.8805, 0.0422], ["Si", 0.628, 0.3725, 0.0418], ["Si", 0.6314, 0.8878, 0.0434], ["Si", 0.2632, 0.9613, 0.9874], ["Si", 0.2769, 0.4623, 0.9947], ["Si", 0.7676, 0.9783, 0.9945], ["Si", 0.7678, 0.4761, 0.0009], ["Ge", 0.9807, 0.2694, 0.9955], ["Ge", 0.9757, 0.771, 0.0046], ["Ge", 0.4881, 0.2531, 0.0008], ["Ge", 0.4888, 0.7628, 0.011], ["O", 0.7919, 0.848, 0.5718], ["Sn", 0.6034, 0.1205, 0.5071], ["Sn", 0.1726, 0.615, 0.7059], ["Sn", 0.505, 0.2152, 0.8104], ["O", 0.5226, 0.2693, 0.634], ["O", 0.6592, 0.3017, 0.7979], ["O", 0.9299, 0.1087, 0.8487], ["O", 0.9019, 0.3686, 0.8337], ["Sc", 0.2987, 0.1084, 0.7554], ["Sc", 0.5845, 0.0112, 0.7132], ["O", 0.8141, 0.7973, 0.4725], ["O", 0.1255, 0.1489, 0.4492], ["O", 0.2798, 0.6036, 0.763], ["O", 0.1875, 0.1303, 0.7088], ["O", 0.7261, 0.5701, 0.8234], ["Sc", 0.7041, 0.3087, 0.6471], ["O", 0.6264, 0.007, 0.6433], ["O", 0.7731, 0.7468, 0.7483], ["O", 0.9434, 0.8659, 0.7975], ["O", 0.9993, 0.2218, 0.6705], ["O", 0.8831, 0.3651, 0.4474], ["O", 0.5912, 0.4655, 0.8756], ["O", 0.6963, 0.242, 0.4783], ["O", 0.1105, 0.2494, 0.8521], ["O", 0.2815, 0.9267, 0.7385], ["O", 0.7376, 0.2304, 0.7043], ["Sn", 0.2568, 0.3322, 0.8321], ["O", 0.226, 0.3008, 0.6576], ["O", 0.1462, 0.0475, 0.7881], ["Sc", 0.4218, 0.8755, 0.9315], ["O", 0.4783, 0.3353, 0.7159], ["O", 0.3482, 0.6019, 0.8436], ["Sc", 0.1691, 0.1233, 0.6446], ["O", 0.6592, 0.4581, 0.6832], ["Sn", 0.1138, 0.7914, 0.9197], ["O", 0.7441, 0.05, 0.5392], ["Sc", 0.599, 0.6185, 0.9256], ["O", 0.5446, 0.7602, 0.9591], ["O", 0.1971, 0.9377, 0.644], ["O", 0.0175, 0.7009, 0.9585], ["O", 0.4474, 0.5368, 0.9304], ["O", 0.7678, 0.9879, 0.7134], ["O", 0.2185, 0.5017, 0.5379], ["O", 0.4379, 0.1773, 0.4932], ["O", 0.5294, 0.2225, 0.8702], ["O", 0.7741, 0.7972, 0.8489], ["Sn", 0.3392, 0.1467, 0.5411], ["Sn", 0.8853, 0.941, 0.8512], ["O", 0.7977, 0.1646, 0.6188], ["O", 0.5131, 0.0987, 0.5626], ["O", 0.2146, 0.5245, 0.9561], ["Sn", 0.3475, 0.8944, 0.6792], ["O", 0.9908, 0.9785, 0.7208], ["O", 0.7089, 0.534, 0.9611], ["O", 0.3083, 0.7299, 0.6966], ["O", 0.1433, 0.4544, 0.8112], ["Sc", 0.655, 0.3581, 0.7371], ["O", 0.2442, 0.9907, 0.5406], ["Sc", 0.3812, 0.7768, 0.7593], ["O", 0.8358, 0.6671, 0.6763], ["O", 0.5154, 0.7895, 0.8028], ["O", 0.5582, 0.7151, 0.8761], ["O", 0.0151, 0.8862, 0.884], ["Sn", 0.7307, 0.3903, 0.847], ["Sn", 0.3843, 0.4534, 0.7507], ["O", 0.437, 0.5341, 0.4771], ["Sn", 0.6013, 0.8684, 0.8497], ["Sn", 0.6405, 0.1216, 0.9056], ["Sc", 0.9502, 0.2632, 0.6032], ["Sc", 0.9637, 0.4435, 0.7783], ["Sc", 0.5309, 0.5977, 0.8277], ["O", 0.9932, 0.6147, 0.7979], ["O", 0.377, 0.3609, 0.9795], ["O", 0.6289, 0.6425, 0.4477], ["Sc", 0.9709, 0.8041, 0.5939], ["O", 0.2818, 0.3543, 0.4599], ["O", 0.3332, 0.173, 0.8168], ["O", 0.8917, 0.9021, 0.6423], ["O", 0.1879, 0.229, 0.5311], ["O", 0.8628, 0.8738, 0.9851], ["O", 0.0042, 0.2347, 0.9437], ["Sc", 0.0585, 0.0961, 0.5361], ["O", 0.3102, 0.4904, 0.6965], ["O", 0.2121, 0.6855, 0.4642], ["O", 0.2928, 0.7602, 0.9144], ["O", 0.5487, 0.2309, 0.9489], ["O", 0.129, 0.6374, 0.8789], ["O", 0.5246, 0.9719, 0.8925], ["Sc", 0.469, 0.3623, 0.9128], ["Sn", 0.7663, 0.9948, 0.6056], ["Sn", 0.8411, 0.6995, 0.8031], ["O", 0.145, 0.9223, 0.9607], ["O", 0.356, 0.844, 0.9944], ["O", 0.8369, 0.3958, 0.6249], ["Sn", 0.1957, 0.5485, 0.5967], ["O", 0.9325, 0.6427, 0.5879], ["O", 0.7136, 0.0156, 0.8545], ["Sn", 0.8825, 0.8366, 0.701], ["O", 0.1745, 0.7341, 0.5851], ["O", 0.1058, 0.5922, 0.6495], ["O", 0.4269, 0.3904, 0.8076], ["O", 0.5062, 0.0992, 0.7637], ["Sn", 0.2908, 0.5768, 0.9034], ["O", 0.4151, 0.8979, 0.618], ["O", 0.3163, 0.1393, 0.6038], ["O", 0.9982, 0.9194, 0.5481], ["O", 0.3826, 0.8674, 0.4476], ["O", 0.212, 0.7926, 0.7978], ["O", 0.2537, 0.308, 0.757], ["O", 0.423, 0.0633, 0.6818], ["O", 0.7643, 0.2571, 0.8907], ["Sn", 0.26, 0.886, 0.5883], ["O", 0.0667, 0.4687, 0.7233], ["Sn", 0.8906, 0.1307, 0.7096], ["O", 0.7184, 0.0336, 0.9518], ["Sn", 0.389, 0.3741, 0.6571], ["O", 0.3553, 0.4884, 0.6124], ["Sc", 0.0362, 0.1669, 0.8065], ["O", 0.9542, 0.0251, 0.481], ["O", 0.0724, 0.479, 0.4756], ["O", 0.9593, 0.2481, 0.5421], ["Sn", 0.8439, 0.9152, 0.5147], ["Sn", 0.1285, 0.3016, 0.711], ["O", 0.0581, 0.1148, 0.5983], ["O", 0.5445, 0.5554, 0.7579], ["O", 0.0526, 0.7549, 0.7221], ["O", 0.3467, 0.0221, 0.9515], ["Sc", 0.0786, 0.3731, 0.5294], ["Sc", 0.9555, 0.2519, 0.8878], ["O", 0.0615, 0.4222, 0.5915], ["Sn", 0.2605, 0.522, 0.4794], ["Sn", 0.7107, 0.6002, 0.7166], ["Sc", 0.9287, 0.5445, 0.6336], ["O", 0.8691, 0.382, 0.9879], ["O", 0.978, 0.248, 0.7528], ["O", 0.803, 0.4774, 0.7501], ["O", 0.309, 0.391, 0.8866], ["Sn", 0.1028, 0.8917, 0.7624], ["O", 0.5948, 0.9855, 0.4687], ["Sn", 0.4795, 0.0892, 0.623], ["Sn", 0.1767, 0.6287, 0.8187], ["O", 0.4982, 0.8584, 0.716]]}, "definitions": "The barrier for holes is the channel's valence edge less the insulator's, and that for electrons is the insulator's conduction edge less the channel's. By our own rule, the glass's valence edge passes over one filled level for every 20 anions, which in oxides usually puts it 0.2 to 0.7 eV under the highest, and with nitrogen can put it further. Its conduction edge passes over up to as many empty levels that are spread over fewer than ten atoms.", "notes_on_the_results": {"why_null": "Most of this design's stacks have no gap, so charge can cross their interfaces and pin the line-up. The mean barriers are left null, as are those of each stack with no gap."}, "run_times": ["r²SCAN and HSE06 on the channel's crystal in our DFT code (8 atoms): 227 s on 16 vCPUs (AMD EPYC).", "melt, quench and vibrations of the glass with PET-MAD, 6 runs (112 atoms): 2,767 to 2,899 s each on 4 vCPUs (AMD EPYC).", "r²SCAN relaxation of the glass in our DFT code, 6 runs (112 atoms): 122 to 1,559 s each on 16 vCPUs (AMD EPYC, Intel Xeon).", "levels of the glass in our DFT code, once with HSE06 and twice with dielectric-dependent PBE0, 6 runs (112 atoms): 342 to 696 s each on 16 vCPUs (AMD EPYC, Intel Xeon).", "melt and quench of the insulator on the channel with PET-MAD, 10 runs (230 atoms): 563 to 1,586 s each on 16 vCPUs (AMD EPYC, Intel Xeon).", "r²SCAN relaxation of the stack in our DFT code, 10 runs (230 atoms): 217 to 622 s each on 16 vCPUs (AMD EPYC)."]}